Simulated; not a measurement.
{"formula": "CoTi5N6", "space_group": "C2/m", "property": "magnetic ground state among collinear orders", "method": {"name": "r²SCAN", "program": "dft", "known_error": "On metals of V to Ni other than oxides and halides in our tests, it told rightly whether a magnet has a net moment or is an antiferromagnet in 82 of 96, made strong magnets' net moments 14% too large on average, and gave moments to 13 of 22 that have no magnetic order. Its competing phases and elements may have used any of our builds. Put on one zero, their energies agreed within 0.13 meV per atom in nine of ten, but about one magnetic run in fifty ended in another state."}, "notes": ["The moments are spins alone, and a site's is that within a sphere whose radius is about 0.4 of its atom's shortest bond.", "A label such as Ti1 counts that element's sites, in the structure's order.", "Plain r²SCAN's moments in the antiferromagnetic metals that we tested were about right where the measured ones are large, but 1 to 2 μB too high where those are about 2 μB or less. Plain r²SCAN also gives moments, small or large, to many metals that have no magnetic order.", "r²SCAN puts the magnetic metals Cr, Fe and Co too low in energy beside many of their compounds, so this crystal's energy above the hull may be too high."], "caution": "Some of these results are doubtful; see the notes after them.", "structure": {"cell": {"a": 5.174, "b": 8.982, "c": 5.164, "beta": 109.46}, "sites": [["Co", "2a", 0, 0, 0], ["Ti", "2d", 0, 0.5, 0.5], ["Ti", "4g", 0, 0.3352, 0], ["Ti", "4h", 0, 0.1598, 0.5], ["N", "4i", 0.2556, 0, 0.7488], ["N", "8j", 0.2441, 0.3291, 0.7441]], "relaxed_in": "r²SCAN", "starting_structure": "a calculated one from the Alexandria database"}, "values": {"magnetic_order": "antiferromagnetic", "kind_of_order_is_decided_in_this_method": false, "net_moment_μB_per_formula_unit": 0.0, "site_moments_μB": {"Co": [2.13, -2.13], "Ti1": [0.23, -0.23], "Ti2": [0.05, -0.05], "N1": [0.03, -0.03]}, "list_of_orders": [{"order": "the ground state's order (spins opposed in half of the Co–Co pairs at 5.18 Å and none at 5.97 Å)", "energy_meV_per_magnetic_atom": -4.1}, {"order": "parallel spins", "energy_meV_per_magnetic_atom": 0}, {"order": "spins opposed in 3/4 of the Co–Co pairs at 5.18 Å and none at 5.97 Å", "energy_meV_per_magnetic_atom": 27}, {"order": "spins opposed in 1/4 of the Co–Co pairs at 5.18 Å and all at 5.97 Å", "energy_meV_per_magnetic_atom": 30}]}, "ground_state": {"method": "r²SCAN", "program": "dft", "energy_above_hull_meV_per_atom": 46}, "notes_on_the_results": {"notes": ["By their coarse meshes of k-points, the list's energies can be several meV off.", "The magnetic order is undecided, since the lowest states are too close to rank with confidence. One of them has a net moment of 3.4 μB per formula unit, and the values are for another. Spins are opposed in half of the Co–Co pairs at 5.18 Å and in none at 5.97 Å. The spins form alternating (010) layers, 4.5 Å apart. The pairs that N bridges at over 140° are Co–N–Ti at 4.22 Å (179°), all parallel.", "This is the lowest state found from eight collinear starts. The list's distances and energies, per Co, are from rougher runs with fewer k-points, on the structure relaxed from parallel spins. With the two compared states relaxed and with the full k-points, this state lies 3.1 meV per Co below parallel spins. The list leaves out further states, from +35 up."]}}